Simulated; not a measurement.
{"formula": "BaLa5Te8", "space_group": "I-4", "property": "orbital make-up of the electronic states", "method": {"name": "r²SCAN+rVV10, with Löwdin's projections of the states", "program": "our DFT code", "known_error": "In our tests on 61 crystals, our DFT code and VASP agreed within 0.05 eV on a centre and 1 point on a share nine times in ten, but another choice of orbitals often changes a share by 10 to 60% of itself, and typically moves a centre by 0.1 eV, or by 0.3 for an early metal's d and 0.7 for a metal's p."}, "notes": ["Our DFT code projects the states on free atoms' orbitals, made orthogonal by Löwdin's method, and our own script averages over energy, so counts and shares are approximate.", "A shell's centre is the mean energy of the middle 80% of its filled states, over all its element's atoms, and its marks are the means around their 10% and 90% points. Its count includes its share of the bonds, so a formally empty shell has one too.", "Energies are from the Fermi level, and states are counted down to −12 eV, or −17 for Ba 5p, La 5d, Te 5s and Te 5p. A shell may have gaps between its marks, so its centre is a mean and needn't be a level. Weight in a distant band can pull a mark far out, and the centre too.", "Densities of states are of both spins, and are converged to about 5%, except beside narrow peaks and in dips. Those at the Fermi level are averaged over about 0.1 eV, so beside a steep edge they take in its tail.", "The rest of the states lies in shells that aren't named, such as most elements' outer s, or in no orbital, as between the atoms. Most metals' empty p shells aren't projected on, so their neighbours' counts and shares take in part of that weight.", "The empty d shell of Ba is projected on for the shares, and not for the counts.", "The d shells of Ba and La are wide enough to take in part of the neighbours' states, so their weight in the filled states and at the Fermi level can be too high.", "The f shell of La is empty in the free atom, so its count is mixed in from other states, and its weight in the filled states and at the Fermi level depends much on the projection.", "These states are calculated without spin–orbit coupling, which would split Ba 5p and Te 5p."], "values": {"filled_shells": {"Ba 5p": {"electrons_per_atom": 6.0, "centre_eV": -14.64, "lower_mark_eV": -14.7, "upper_mark_eV": -13.5}, "La 5d": {"electrons_per_atom": 2.0, "centre_eV": null, "lower_mark_eV": null, "upper_mark_eV": -1.7}, "La 4f": {"electrons_per_atom": 0.2, "centre_eV": -2.67, "lower_mark_eV": -4.6, "upper_mark_eV": -0.3}, "Te 5s": {"electrons_per_atom": 1.7, "centre_eV": -12.07, "lower_mark_eV": -12.6, "upper_mark_eV": -11.3}, "Te 5p": {"electrons_per_atom": 4.6, "centre_eV": -3.74, "lower_mark_eV": -5.1, "upper_mark_eV": -2.4}}, "states_at_the_fermi_level_per_eV_per_atom": 0.63, "mean_states_per_eV_per_atom_in_ranges_from_the_fermi_level": {"−1.5 to 0 eV": 0.048, "−0.3 to 0 eV": 0.24, "0 to 0.3 eV": 1.14, "0 to 1.5 eV": 3.84}, "shares_at_the_fermi_level_percent": {"La 5d": 63, "La 4f": 20, "Te 5p": 6, "Ba 5d": 4, "Te 5s": 1, "the rest": 6}, "states_at_the_fermi_level_per_eV_per_atom_of_its_element": {"Ba 5d": 0.38, "La 5d": 1.11, "La 4f": 0.35, "Te 5s": 0.012, "Te 5p": 0.067}}, "structure": {"cell": {"a": 9.775, "c": 9.727}, "sites": [["Ba", "2a", 0, 0, 0], ["La", "2c", 0, 0.5, 0.25], ["La", "8g", 0.1271, 0.2514, 0.6278], ["Te", "8g", 0.0752, 0.1781, 0.3072], ["Te", "8g", 0.0784, 0.3333, 0.9497]], "relaxed_in": "r²SCAN+rVV10", "starting_structure": "a calculated one from the Alexandria database"}, "ground_state": {"method": "r²SCAN+rVV10", "program": "our DFT code", "energy_above_hull_meV_per_atom": 5, "magnetic_order": "none"}, "notes_on_the_results": {"notes": ["Part of La 5d lies far down, among the s bands, which pull its lower mark down to −10.0 eV, and can pull its centre too, which comes out at −4.10 eV, so neither is given as a value.", "Within 1.5 eV of the Fermi level the density of states, per eV and atom and averaged over about 0.1 eV, is highest (13.50) at +1.00 eV. It stays above half of that from +0.88 to +1.13 eV. Unaveraged, it is under 0.002, as in a gap or a very light band, from about −1.88 to −0.38 eV.", "The remaining notes are on the crystal's structure and ground state.", "The ground state's Fermi level lies about 0.3 eV above a gap of about 1.5 eV, with 1 electron between them for every 14 atoms."]}, "run_times": {"this_property": ["Our DFT code, r²SCAN+rVV10 single point with density of states, 2 runs (14 atoms, 5×5×5 k-mesh, 10×10×10 k-mesh for the density of states): 2.1 to 2.2 min each on 16 vCPUs (AMD EPYC).", "Of these, the runs added for the analysis of the shells (methods run: r²SCAN+rVV10) used 34 vCPU-minutes.", "Of these, the runs added for the analysis of the Fermi level (methods run: r²SCAN+rVV10) used 35 vCPU-minutes.", "A calculation may also rest on runs that weren't added for it."]}}